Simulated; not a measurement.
{"formula": "CsAgCl2", "space_group": "Cmcm", "property": "point defect", "of": {"defect": "interstitial H"}, "method": {"name": "r²SCAN+rVV10 supercell at one k-point, searched from several starting structures in PBEsol, corrected for its size, and set against HSE06's band edges", "program": "VASP 6.6.1, with our DFT code for the band edges and the permittivity, and pydefect 0.10.1 for the correction", "known_error": "Hydrogen's levels were 0.07 eV from measured ones on average in eight semiconductors, though in wide gaps it came out deep where a shallow state is also seen; formation energies were 0.5 eV off for Schottky and Frenkel pairs, nearly all in halides, and a like calculation of neutral oxygen vacancies was 0.8 eV off."}, "notes": ["Charges from +1 to −1 were calculated, in a supercell of 48 atoms whose images lie 11.2 Å apart. There, at one mean-value k-point, away from Γ, VASP relaxed 13 defect structures with PBEsol, and then, with r²SCAN+rVV10, the best at each charge that the defect held. A relaxation stops, often at its first step in the second functional, once it is predicted to gain under 4 meV more in the first or 8 meV in the second, and that gain is counted. One that runs out of steps may have up to 50 meV left. The size correction (after Kumagai and Oba) uses a static permittivity of 6.0 to 9.3 by axis.", "H₂ is taken as no richer than at 1000 K and 1 bar, and all else is at 0 K. Steam and hydrogen's other gaseous compounds are counted only as solids at 0 K, so in a crystal that hydrogen reduces easily the true formation energy is higher.", "Only its likeliest places were calculated, so a lower one may have been missed. Only the nearest neighbours are listed, so longer bonds may be left out. HSE06 often makes so wide a gap too narrow, by a few tenths of an eV or, in the widest, by over 2 eV, so levels may lie further from one edge or both than is given, and one just inside the true gap may be missed. The edges' error also passes into the formation energies of charged states, and of those with a shallow or localised carrier.", "The remaining notes are on the crystal's structure and ground state.", "r²SCAN+rVV10 puts Cu's and Ag's filled d levels too high, so such a compound's gap is typically 1 to 2 eV too narrow, and can close."], "caution": "Some of these results are doubtful; see the notes after them.", "values": {"host_band_gap_eV": 3.79, "stable_charges": [1, -1], "further_charges_may_be_stable": true, "transition_levels": [{"charges": "+1/-1", "above_valence_band_eV": 1.95, "below_conduction_band_eV": 1.84}], "formation_energy_with_fermi_level_at_valence_band_top_eV": {"+1": 0.21, "-1": 4.12}, "formation_energy_with_fermi_level_in_mid_gap_eV": 2.11, "growth_for_these_energies": {"favours_the_defect": "most", "chemical_potentials_from_elements_at_0_K_eV": {"H": -0.71}, "in_equilibrium_with": ["H₂ gas at 1000 K and 1 bar"]}}, "structure": {"cell": {"a": 4.348, "b": 19.109, "c": 5.576}, "sites": [["Cs", "4c", 0, 0.0838, 0.25], ["Ag", "4c", 0, 0.3007, 0.25], ["Cl", "4c", 0, 0.4325, 0.25], ["Cl", "4c", 0, 0.724, 0.25]], "relaxed_in": "r²SCAN+rVV10", "starting_structure": "a measured one from the Crystallography Open Database"}, "ground_state": {"method": "r²SCAN+rVV10", "program": "our DFT code", "energy_above_hull_meV_per_atom": 0, "magnetic_order": "none"}, "notes_on_the_results": {"notes": ["Aligned by the mean electrostatic potential, HSE06's valence-band top lies 0.69 eV below r²SCAN+rVV10's, and its conduction-band bottom 0.35 eV above r²SCAN+rVV10's, whose gap is 2.76 eV with the supercell's settings. Unless it is said below, a deep level stays put while those edges move, so its depth changes by that edge's shift.", "The level (+1/−1) is where those two charges cross, but the charge 0 may be stable between them, since the search for a trapped hole found only one that has at most a quarter of its orbital on any one atom, and whose depth this method can't give. Such a carrier can still be a small polaron that one atom shares with its neighbours. By r²SCAN or r²SCAN+rVV10, with the self-interaction taken out, most that we examined had over two thirds of their orbital on seven atoms. The charge of +1 may not be stable at all, since the state at a charge of 0 may lie lower.", "At a charge of +1, it has 2 Cl at 1.48 to 1.68 Å. At a charge of −1, it has 3 Ag at 1.83 to 1.90 Å, and one Cl atom has moved 1.3 Å away from it.", "These further numbers aren't settled. A state at a charge of 0 isn't counted, since a carrier might trap itself more deeply. If it is counted, then by r²SCAN+rVV10's own states, at +1, 0 and −1, the metastable (0/−1) lies 1.78 eV above the valence-band top. At a charge of 0 the search for a trapped hole found one that is bound by 1.95 eV, but only 21% of it lies on its leading atom. The distortion that traps the hole costs 0.66 eV, so that its light would peak at 1.18 eV."]}, "run_times": {"this_property": ["Our DFT code, r²SCAN single point, 2 runs (8 atoms): 7 s (40 k-points) and 11 s (160 k-points) on 4 vCPUs (AMD EPYC).", "Our DFT code, r²SCAN single point with band energies, 4 runs (8 atoms, 40 k-points): from 6 s (bands at 10 k-points) to 14 s (bands at 76 k-points) on 4 vCPUs (AMD EPYC), summing to 37 s.", "Our DFT code, HSE06 single point with band energies (8 atoms, 48 k-points, bands at 1 k-point): 39 s on 16 vCPUs (Intel Xeon).", "Our DFT code, r²SCAN single point with band energies (8 atoms, 100 k-points, bands at 4 k-points): 12 s on 4 vCPUs (Intel Xeon).", "Our DFT code, r²SCAN DFPT Γ-point phonons, permittivity and Born charges with their ground state (8 atoms, 40 k-points, further k-points of its own for the field's response): 38 s on 16 vCPUs (Intel Xeon).", "pydefect, finite-size charge corrections, 18 runs: 2 to 4 s each on 4 vCPUs, summing to 50 s.", "Its runs, timed or not, include those on the perfect crystal, and any on an element, but not those behind its hull of competing phases."]}}